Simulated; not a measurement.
{"formula": "BaPd3Ag9", "space_group": "C2/m", "property": "Bader charges", "method": {"name": "r²SCAN, with Bader's analysis of the density", "program": "our DFT code", "known_error": "In our tests on over 100 crystals, our DFT code's and VASP's mean charges of an element differed by 0.01 e in the median, and by about 0.3 e at most, in perchlorates, where our DFT code's match a calculation with all the electrons."}, "notes": ["Sites are numbered by element in the order of the structure's list, and are given only where an element's atoms differ by 0.05 e or more.", "A Bader charge is not an oxidation state: in a salt it's usually smaller, and in an alloy it also counts how the atoms share the space.", "Our own script averages the atoms' charges, and gives any maximum of the density on a bond between two like atoms of a non-metal or metalloid to those atoms.", "Electrons between the atoms, as in an electride, count as an atom's unless the density has a maximum there."], "values": {"mean_charges_e": {"Ba": 1.33, "Pd": -0.34, "Ag": -0.03}, "charges_of_unlike_sites_e": {"Ag1": -0.08, "Ag2": -0.08, "Ag3": 0.03}, "mean_basin_volumes_Å3": {"Ba": 24.6, "Pd": 18.2, "Ag": 18.6}}, "structure": {"cell": {"a": 5.509, "b": 13.381, "c": 7.17, "beta": 110.89}, "sites": [["Ba", "2a", 0, 0, 0], ["Pd", "2c", 0, 0, 0.5], ["Pd", "4e", 0.25, 0.25, 0], ["Ag", "2d", 0, 0.5, 0.5], ["Ag", "8j", 0.1112, 0.3855, 0.2271], ["Ag", "8j", 0.1558, 0.1782, 0.3502]], "relaxed_in": "r²SCAN", "starting_structure": "a calculated one from the Alexandria database"}, "ground_state": {"method": "r²SCAN", "program": "our DFT code", "energy_above_hull_meV_per_atom": 29, "magnetic_order": "none"}, "run_times": {"this_property": ["Our DFT code, r²SCAN single point with Bader charges (13 atoms, 420 k-points): 28 s on 16 vCPUs (AMD EPYC)."]}}